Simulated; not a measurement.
{"material": "amorphous Ti₀.₉Mg₀.₁O₁.₉ on InP", "family": "amorphous insulators on silicon, germanium and other cubic channels", "design": {"channel": "InP", "host": "Ti", "guest": "Mg", "share": 0.1, "nitrogen": 0}, "what": "one cell of amorphous Ti₀.₉Mg₀.₁O₁.₉", "formula": "Mg4Ti33O70", "method": "Quenched from the melt with the learned potential PET-MAD, which also gave the vibrations, and relaxed with its cell in r²SCAN (our DFT code). The gap with vibrations is from one snapshot, so its difference from the gap at rest is noisy. A gap is at Γ. It passes over one filled level for every 20 anions, and up to as many empty ones that are spread over fewer than ten atoms. The number of empty levels that are passed over is 0 in r²SCAN, 0 in HSE06, and in dielectric-dependent PBE0 0 at rest and 1 in the snapshot. So those four gaps may not all end on the same level. With no empty level passed over in each, and the same filled ones, the gaps would be 3.39, 4.60, 5.01 and 4.60 eV. Our DFT code is version 0.2.0, and VASP is version 6.6.1, in our patched build r10. PET-MAD gives forces in two ways, as the gradient of its energy and by a quicker direct prediction, which needn't agree with it. This cell was quenched with the gradient, and the glasses in the method's own check against measurements with the direct forces. The optical permittivity is from r²SCAN in VASP.", "check_against_measurements": {"summary": "This method failed its check, against internal photoemission from one group on 12 channels and photoemission from seven groups on silicon. Between channels, a change in the insulator's conduction edge over the channel's valence edge was 0.68 eV off (root mean square), where 0.5 was allowed and predicting no change gives 0.70. A change of insulator was 0.69 eV off for electrons, against 0.64, and 0.87 for holes, against 0.92. Without silica, both were about twice as far off as predicting no change. Against internal photoemission, the conduction edges of insulators other than silica lay 0.5 eV too low on silicon, on average, and 0.5 eV too high on germanium. Barriers for holes were 0.7 eV too high on average, and Al₂O₃'s and HfO₂'s on silicon 0.9 to 2.3 eV too high. Nine of the alloy channels weren't compared, SiGe among them. The channel's gap, which the barrier for electrons subtracts, is unchecked, as are the density, the permittivity and the bonds.", "properties": {}}, "caveats": ["By our own rule, a cell is partly crystallised if its cations' strongest Bragg peak is over half a perfect crystal's. Glassy ones have 0.15 to 0.4 of it, and some lie between.", "The hybrid's gaps of these glasses can miss those of real films by about 2 eV either way. Silica's is 9.9 eV against a measured 8.9 (Afanas'ev and Stesmans, 2000)."], "quench_ps": 14.4, "partly_crystallised": false, "density_g_cm3": 3.371, "optical_permittivity_zz": 4.684, "gap_ev": {"r2scan": 3.386, "hse06": 4.602, "dielectric_dependent_pbe0": 5.011, "dielectric_dependent_pbe0_with_vibrations": 4.619}, "cations": {"Mg": {"anions_around": 5.0, "median_bond_angstrom": 2.046}, "Ti": {"anions_around": 5.212, "median_bond_angstrom": 1.902}}, "largest_force_left_ev_angstrom": 0.041, "structure_from_learned_potential": {"lattice_angstrom": [[11.225, 0.0, 0.0], [0.0, 11.225, 0.0], [0.0, 0.0, 11.225]], "sites_fractional": [["O", 0.4585, 0.9394, 0.1697], ["Ti", 0.8926, 0.9478, 0.8312], ["O", 0.4817, 0.0531, 0.649], ["O", 0.8401, 0.8164, 0.9243], ["Ti", 0.4931, 0.5312, 0.0681], ["Ti", 0.9347, 0.8165, 0.3162], ["Ti", 0.1718, 0.6485, 0.5821], ["Ti", 0.3973, 0.1951, 0.6717], ["Ti", 0.5678, 0.8066, 0.1457], ["Ti", 0.8181, 0.8818, 0.0799], ["O", 0.3463, 0.2522, 0.5191], ["O", 0.1785, 0.8169, 0.5845], ["O", 0.038, 0.459, 0.9246], ["O", 0.0763, 0.698, 0.9424], ["O", 0.2843, 0.9946, 0.4686], ["O", 0.8769, 0.5309, 0.0928], ["O", 0.2206, 0.3369, 0.1562], ["Ti", 0.5869, 0.7535, 0.6189], ["O", 0.5277, 0.7183, 0.2786], ["O", 0.6723, 0.331, 0.4848], ["O", 0.0641, 0.6079, 0.4714], ["O", 0.3165, 0.8777, 0.7701], ["O", 0.8831, 0.8686, 0.4786], ["Ti", 0.7597, 0.2951, 0.3502], ["O", 0.057, 0.0487, 0.5821], ["O", 0.0323, 0.214, 0.1029], ["O", 0.7317, 0.7341, 0.141], ["O", 0.4343, 0.3681, 0.6891], ["O", 0.6591, 0.7922, 0.4777], ["O", 0.083, 0.6163, 0.7207], ["O", 0.7139, 0.0542, 0.5349], ["O", 0.6704, 0.874, 0.6983], ["Ti", 0.1622, 0.5798, 0.8597], ["Ti", 0.7707, 0.5803, 0.1951], ["Ti", 0.5589, 0.0927, 0.2216], ["O", 0.1404, 0.9745, 0.0454], ["O", 0.1221, 0.264, 0.6001], ["O", 0.2895, 0.5447, 0.6103], ["O", 0.618, 0.145, 0.8161], ["Ti", 0.9453, 0.5207, 0.3987], ["O", 0.6703, 0.9401, 0.0888], ["Ti", 0.1296, 0.7699, 0.0854], ["O", 0.3204, 0.1241, 0.049], ["O", 0.7142, 0.3621, 0.722], ["O", 0.431, 0.3693, 0.0374], ["O", 0.9477, 0.8403, 0.7098], ["O", 0.8159, 0.9165, 0.274], ["Ti", 0.6539, 0.0288, 0.6793], ["Mg", 0.1421, 0.3348, 0.993], ["O", 0.1242, 0.206, 0.8809], ["Ti", 0.0486, 0.2632, 0.2609], ["Ti", 0.421, 0.6127, 0.3431], ["Ti", 0.2389, 0.8626, 0.3787], ["O", 0.2406, 0.889, 0.2236], ["O", 0.8963, 0.0175, 0.9992], ["Ti", 0.3626, 0.2534, 0.1355], ["Ti", 0.7748, 0.2383, 0.8072], ["O", 0.4973, 0.5272, 0.4643], ["Ti", 0.1996, 0.1588, 0.5058], ["O", 0.6762, 0.2047, 0.2541], ["O", 0.6309, 0.5098, 0.1387], ["Ti", 0.0206, 0.8958, 0.5676], ["Ti", 0.3182, 0.9541, 0.0828], ["O", 0.7958, 0.4514, 0.3078], ["O", 0.0458, 0.4277, 0.3034], ["O", 0.549, 0.1589, 0.0624], ["Ti", 0.3722, 0.4339, 0.5216], ["Ti", 0.4941, 0.1067, 0.927], ["O", 0.0762, 0.8669, 0.3896], ["O", 0.4427, 0.8199, 0.5754], ["Mg", 0.207, 0.4951, 0.2399], ["O", 0.9774, 0.8225, 0.1528], ["O", 0.519, 0.5045, 0.896], ["O", 0.2559, 0.431, 0.8831], ["Ti", 0.0507, 0.0874, 0.9888], ["Ti", 0.3429, 0.9348, 0.6259], ["O", 0.8015, 0.0611, 0.7625], ["Mg", 0.6416, 0.6004, 0.821], ["Ti", 0.3995, 0.7851, 0.8762], ["Ti", 0.4073, 0.3897, 0.855], ["O", 0.652, 0.5967, 0.642], ["O", 0.0356, 0.0227, 0.8229], ["O", 0.8152, 0.5723, 0.8513], ["O", 0.301, 0.71, 0.4006], ["Ti", 0.8804, 0.4615, 0.9467], ["O", 0.6006, 0.9871, 0.3374], ["O", 0.8805, 0.6564, 0.3205], ["Ti", 0.7148, 0.4494, 0.587], ["O", 0.396, 0.2179, 0.8443], ["O", 0.2885, 0.8072, 0.017], ["O", 0.8069, 0.313, 0.944], ["O", 0.2967, 0.4665, 0.3879], ["Mg", 0.9378, 0.6986, 0.8189], ["O", 0.151, 0.1793, 0.3523], ["O", 0.4317, 0.1849, 0.2654], ["O", 0.9101, 0.2325, 0.3394], ["O", 0.8653, 0.476, 0.5342], ["Ti", 0.7227, 0.9296, 0.4242], ["O", 0.5073, 0.7069, 0.0319], ["O", 0.1516, 0.6467, 0.1706], ["Ti", 0.0684, 0.1723, 0.7289], ["O", 0.4464, 0.9528, 0.9386], ["O", 0.5258, 0.732, 0.7892], ["O", 0.9262, 0.243, 0.7432], ["O", 0.3841, 0.5479, 0.1916], ["O", 0.3018, 0.6528, 0.8519], ["O", 0.2636, 0.1033, 0.6746]]}, "structure_after_r2scan": {"lattice_angstrom": [[11.384, -0.015, 0.481], [-0.015, 10.95, -0.118], [0.481, -0.118, 11.076]], "sites_fractional": [["O", 0.4605, 0.9385, 0.163], ["Ti", 0.8942, 0.95, 0.8447], ["O", 0.4845, 0.0649, 0.6342], ["O", 0.8404, 0.8174, 0.9386], ["Ti", 0.505, 0.5349, 0.0701], ["Ti", 0.9313, 0.8146, 0.3298], ["Ti", 0.1501, 0.6436, 0.5754], ["Ti", 0.3953, 0.2057, 0.6695], ["Ti", 0.5792, 0.8092, 0.1443], ["Ti", 0.8275, 0.8861, 0.1018], ["O", 0.3494, 0.2604, 0.516], ["O", 0.162, 0.8132, 0.5751], ["O", 0.0328, 0.4514, 0.9158], ["O", 0.0807, 0.7001, 0.9422], ["O", 0.2851, 0.9933, 0.4614], ["O", 0.8715, 0.5303, 0.0909], ["O", 0.2282, 0.3345, 0.1603], ["Ti", 0.571, 0.7212, 0.578], ["O", 0.5156, 0.7331, 0.2786], ["O", 0.6553, 0.3435, 0.4947], ["O", 0.0395, 0.622, 0.4734], ["O", 0.3068, 0.8941, 0.7538], ["O", 0.8746, 0.8699, 0.4909], ["Ti", 0.7591, 0.2837, 0.3657], ["O", 0.0597, 0.053, 0.587], ["O", 0.0412, 0.2132, 0.1097], ["O", 0.7377, 0.7378, 0.156], ["O", 0.4312, 0.3832, 0.6872], ["O", 0.6654, 0.7546, 0.4452], ["O", 0.0676, 0.6095, 0.7218], ["O", 0.7228, 0.0845, 0.5222], ["O", 0.6496, 0.8851, 0.6208], ["Ti", 0.1578, 0.5784, 0.8513], ["Ti", 0.7663, 0.5758, 0.2067], ["Ti", 0.5672, 0.086, 0.2229], ["O", 0.1555, 0.9685, 0.0405], ["O", 0.121, 0.2721, 0.6045], ["O", 0.2524, 0.5145, 0.587], ["O", 0.6129, 0.1417, 0.8144], ["Ti", 0.9391, 0.5138, 0.3986], ["O", 0.6799, 0.9536, 0.1128], ["Ti", 0.1337, 0.7655, 0.0898], ["O", 0.331, 0.121, 0.0522], ["O", 0.7181, 0.3452, 0.736], ["O", 0.4434, 0.3679, 0.037], ["O", 0.9443, 0.8379, 0.7176], ["O", 0.8174, 0.9201, 0.2889], ["Ti", 0.6578, 0.0394, 0.6645], ["Mg", 0.1413, 0.341, 0.0027], ["O", 0.1332, 0.2072, 0.8844], ["Ti", 0.0551, 0.2582, 0.27], ["Ti", 0.4162, 0.6202, 0.3437], ["Ti", 0.2301, 0.8574, 0.3791], ["O", 0.241, 0.8705, 0.2181], ["O", 0.9048, 0.0214, 0.0139], ["Ti", 0.3709, 0.2526, 0.1435], ["Ti", 0.7697, 0.2257, 0.8259], ["O", 0.4832, 0.579, 0.4924], ["Ti", 0.2038, 0.1659, 0.5063], ["O", 0.6821, 0.1993, 0.2621], ["O", 0.6251, 0.5105, 0.1626], ["Ti", 0.013, 0.8986, 0.5702], ["Ti", 0.3276, 0.9437, 0.077], ["O", 0.7997, 0.4416, 0.3122], ["O", 0.0582, 0.4268, 0.3127], ["O", 0.5545, 0.1531, 0.0618], ["Ti", 0.38, 0.4392, 0.5244], ["Ti", 0.487, 0.1105, 0.93], ["O", 0.0706, 0.8767, 0.3881], ["O", 0.4365, 0.8178, 0.5462], ["Mg", 0.2214, 0.4977, 0.2447], ["O", 0.9812, 0.8249, 0.1593], ["O", 0.5197, 0.5154, 0.8909], ["O", 0.2593, 0.4472, 0.9063], ["Ti", 0.0635, 0.0825, 0.991], ["Ti", 0.3573, 0.9466, 0.6067], ["O", 0.7933, 0.041, 0.767], ["Mg", 0.6392, 0.6361, 0.8333], ["Ti", 0.3818, 0.7892, 0.8426], ["Ti", 0.409, 0.4007, 0.8615], ["O", 0.6596, 0.5919, 0.6473], ["O", 0.0419, 0.0193, 0.8265], ["O", 0.8097, 0.5713, 0.8548], ["O", 0.2755, 0.6932, 0.3952], ["Ti", 0.8738, 0.4559, 0.9427], ["O", 0.5954, 0.9801, 0.3502], ["O", 0.8775, 0.6523, 0.323], ["Ti", 0.7199, 0.4401, 0.6056], ["O", 0.3972, 0.2253, 0.8425], ["O", 0.2995, 0.789, 0.0058], ["O", 0.7888, 0.311, 0.9617], ["O", 0.348, 0.4553, 0.3656], ["Mg", 0.9367, 0.6963, 0.8289], ["O", 0.1569, 0.1751, 0.3537], ["O", 0.4364, 0.1813, 0.2687], ["O", 0.9128, 0.228, 0.3502], ["O", 0.8701, 0.451, 0.5371], ["Ti", 0.709, 0.9224, 0.437], ["O", 0.5531, 0.7035, 0.0204], ["O", 0.1448, 0.6354, 0.1687], ["Ti", 0.0719, 0.1733, 0.7362], ["O", 0.4446, 0.9501, 0.9267], ["O", 0.5223, 0.7465, 0.7641], ["O", 0.9263, 0.2334, 0.7668], ["O", 0.3822, 0.5706, 0.1763], ["O", 0.2918, 0.6551, 0.799], ["O", 0.2637, 0.1127, 0.6704]]}, "run_times": ["r²SCAN and HSE06 on the channel's crystal in our DFT code (8 atoms): 28 s on 16 vCPUs (AMD EPYC).", "melt and quench of the insulator on the channel with PET-MAD, 10 runs (245 atoms): 713 to 1,335 s each on 16 vCPUs (AMD EPYC, Intel Xeon).", "r²SCAN relaxation of the stack in our DFT code, 10 runs (245 atoms): 206 to 483 s each on 16 vCPUs (AMD EPYC, Intel Xeon).", "melt, quench and vibrations of the glass with PET-MAD, on its energy's gradient, 6 runs (107 atoms): 3,519 to 4,189 s each on 4 vCPUs (AMD EPYC).", "r²SCAN relaxation of the glass in our DFT code, 6 runs (107 atoms): 261 to 905 s each on 16 vCPUs (AMD EPYC, Intel Xeon).", "levels of the glass in our DFT code, once with HSE06 and twice with dielectric-dependent PBE0, 6 runs (107 atoms): 332 to 819 s each on 16 vCPUs (AMD EPYC, Intel Xeon)."]}